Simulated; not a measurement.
{"formula": "AgNb(PO4)2", "space_group": "C2/m", "property": "point defect", "of": {"defect": "Co on Nb's site"}, "method": {"name": "r²SCAN supercell at one k-point, searched from several starting structures in PBEsol, corrected for its size, and set against HSE06's band edges", "program": "VASP 6.6.1, with our DFT code for the band edges and the permittivity, and pydefect 0.10.1 for the correction", "known_error": "Twenty-nine levels of Ti to Cu, nearly all in tetrahedral semiconductors, were 0.2 eV from measured ones on average, but both in gaps of over 3.5 eV were 0.8 too high; formation energies were 0.5 eV off for Schottky and Frenkel pairs, nearly all in halides, and a like calculation of neutral oxygen vacancies was 0.8 eV off."}, "notes": ["Charges from 0 to −4 were calculated, in a supercell of 48 atoms whose images lie 9.6 Å apart. There, at one mean-value k-point, away from Γ, VASP relaxed 25 defect structures with PBEsol, and then, with r²SCAN, the best at each charge that the defect held. A relaxation stops, often at its first step in the second functional, once it is predicted to gain under 4 meV more in the first or 8 meV in the second, and that gain is counted. One that runs out of steps may have up to 50 meV left. The size correction (after Kumagai and Oba) uses a static permittivity of 7.0 to 11.9 by axis.", "Only the nearest neighbours are listed, so longer bonds may be left out.", "The remaining notes are on the crystal's structure and ground state.", "r²SCAN puts Cu's and Ag's filled d levels too high, so such a compound's gap is typically 0.8 to 1.5 eV too narrow, and can close."], "caution": "Some of these results are doubtful; see the notes after them.", "values": {"stable_charges": null, "transition_levels": null}, "structure": {"cell": {"a": 8.635, "b": 5.275, "c": 8.038, "beta": 98.95}, "sites": [["Ag", "2a", 0, 0, 0], ["Nb", "2c", 0, 0, 0.5], ["P", "4i", 0.3177, 0, 0.2892], ["O", "4i", 0.1997, 0, 0.4176], ["O", "4i", 0.2401, 0, 0.1112], ["O", "8j", 0.076, 0.2647, 0.6672]], "relaxed_in": "r²SCAN", "starting_structure": "a calculated one from the Alexandria database"}, "ground_state": {"method": "r²SCAN", "program": "our DFT code", "energy_above_hull_meV_per_atom": 16, "magnetic_order": "none"}, "notes_on_the_results": {"notes": ["The band edges are HSE06's, by our DFT code, 3.0 eV apart. Aligned by the mean electrostatic potential, HSE06's valence-band top lies 0.82 eV below r²SCAN's, and its conduction-band bottom 0.36 eV above r²SCAN's, whose gap is 1.81 eV with the supercell's settings. Unless it is said below, a deep level stays put while those edges move, so its depth changes by that edge's shift.", "The defect's levels aren't settled, since at a charge of −4 a run didn't finish or didn't settle.", "The study goes on without counting those runs of the defect, so none of the numbers below is settled. That leaves no calculated state at a charge of −4, though one there may be stable. It may lie far lower, so any formation energy below may be far too high, and any charge beyond those that were calculated is a guess. As the Fermi level rises through the gap, the defect's charge goes from 0 to −1, then −2, then −3. (0/−1) lies 0.58 eV above the valence-band top and 2.42 eV below the conduction-band bottom. (−1/−2) lies 1.38 eV above the valence-band top and 1.62 eV below the conduction-band bottom. (−2/−3) lies 2.60 eV above the valence-band top and 0.40 eV below the conduction-band bottom. But one of the defect's orbitals is on the border between those that move with their band edge and those that don't, which leaves its acceptor level (between 0.58 and 0.98 eV above the valence-band top), its deepest level (between 0.98 and 1.38 eV from the nearer band edge) and its level (−1/−2) unsettled.", "At a charge of −2, with four unpaired electrons and 79% of the atoms' spin on one Co, it has 6 O at 1.96 to 2.02 Å, where Nb had 6 O at 1.94 to 1.98 Å. At a charge of −3, with three unpaired electrons and 92% of the atoms' spin on one Co, it has 6 O at 1.99 to 2.10 Å, where Nb had 6 O at 1.94 to 1.98 Å. At a charge of −1, with five unpaired electrons and 65% of the atoms' spin on one Co, it has 6 O at 1.90 to 2.03 Å, where Nb had 6 O at 1.94 to 1.98 Å. At a charge of 0, with two unpaired electrons and 63% of the atoms' spin on two Ag, one Co and two O, it has 6 O at 1.87 to 1.93 Å, where Nb had 6 O at 1.94 to 1.98 Å.", "Formation energy, not settled: 1.04 eV with the Fermi level in mid-gap (2.08 eV at the valence-band top and −2.35 eV at the conduction-band bottom), under the conditions of growth that favour the defect most, with chemical potentials, counted from the elements at 0 K, of −2.29 eV for Co and −8.24 eV for Nb, in equilibrium with O₂ gas at 1000 K and 1 bar, solid AgPO₃ from the Materials Project, solid NbO(PO₄) from the Materials Project, solid Ag₃PO₄ (structure by analogy) and solid CoNb₃(PO₄)₆ from the Materials Project. Where the energy is below zero, the defect would form until it had moved the Fermi level. These energies put the crystal 16 meV per atom above its competing phases of other formulas, which is within the functional's error, so it is taken as level with them, which narrows the chemical potentials' range or fixes them.", "At a charge of −1 the defect can capture an electron from the conduction-band bottom, which frees 1.62 eV. Its luminescence isn't settled, since its level (−1/−2) turns on whether one of its orbitals moves with a band edge, which is in doubt, so these numbers are only for information. The atoms then move, by 2.0 amu^½ Å in mass-weighted distance, and give 0.47 eV to phonons, so the emission peaks at 1.14 eV. Of that relaxation, 0.34 eV is the correction for the cell's size, mostly for the ions' polarisation beyond it. The motion and its forces are only those within the cell. By the forces that set off that motion, the phonons' mean energy is 81 meV, and so the Huang–Rhys factor is 5.8. That makes the band 0.46 eV wide at half its height in the cold, and 0.48 eV at 300 K. The two states' parabolas cross 0.69 eV up, which is the classical barrier to capture without light. Any error in HSE06's gap passes into these energies.", "At a charge of −4 at least one starting structure didn't settle, or rearranged the whole cell, and is left out. Where Co has a partly filled d or f shell, its levels are less sure, since r²SCAN misplaces such a shell. The spin isn't settled, since with three unpaired electrons the charge of −1 lies only about 0.08 eV higher than with five. No run was made at a positive charge, since the search stops where PBEsol shows no level of the defect's own for more holes, so such a state isn't ruled out. (0/−1) lies inside r²SCAN's own valence band, and is in the gap only if it really stays put while that edge moves to HSE06's."]}, "run_times": {"this_property": ["Our DFT code, r²SCAN single point (12 atoms, 63 k-points): 8 s on 4 vCPUs (Intel Xeon).", "Our DFT code, HSE06 single point with band energies (12 atoms, 63 k-points, bands at 5 k-points): 1.8 min on 16 vCPUs (Intel Xeon).", "Our DFT code, r²SCAN single point with band energies (12 atoms, 108 k-points, bands at 4 k-points): 8 s on 4 vCPUs (Intel Xeon).", "Our DFT code, r²SCAN DFPT Γ-point phonons, permittivity and Born charges with their ground state (12 atoms, 96 k-points, further k-points of its own for the field's response): 28 s on 16 vCPUs (AMD EPYC).", "pydefect, finite-size charge corrections, 29 runs: 1 to 3 s each on 4 vCPUs, summing to 55 s.", "Its runs, timed or not, include those on the perfect crystal, and any on an element, but not those behind its hull of competing phases."]}}